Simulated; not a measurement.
{"material": "Hf0.5Zr0.5O2 with Y on 6.25% of the cation sites and Cl on 3.12% of the anion sites, stress-free", "series": ["Hf0.5Zr0.5O2 with 2 Y on cation sites and 2 X on anion sites, in a cell of 32 formula units, stress-free: the element X changes", "Hf0.5Zr0.5O2 with 2 X on cation sites and 2 Cl on anion sites, in a cell of 32 formula units, stress-free: the element X changes", "Hf0.5Zr0.5O2 with n Y on cation sites and n Cl on anion sites, in a cell of 32 formula units, stress-free: the number n changes", "Fluorite oxides with 2 Y on cation sites and 2 Cl on anion sites, in a cell of 32 formula units, stress-free: the host changes"], "method": "Plane-wave PAW DFT in our DFT code, with static nuclei, in a neutral periodic cell of 32 formula units, Hf15Zr15Y2O62Cl2. Structures were searched with the learned potential PET-MAD, which also proposed the steps, and relaxed on r²SCAN+rVV10's forces at the k-point (¼, ¼, ¼). Values in r²SCAN, PBEsol and LDA are each relaxed again in that functional, on its own lattice, and HSE06's are single points on the r²SCAN+rVV10 structures. Energies, gaps and charges are taken on four k-points that include Γ, after a search for lower electronic states, which also tries spin in the main method, and in the others if the gap is narrow. A gap is between the last filled and the first empty level there, a defect's included. The smooth cutoff is centred at 570 eV, or 510 eV in HSE06. The cell's edges are free and its angles held. The polar phase's long axis is a, its polar and spacer layers alternate along b, and its polar axis is c. Space groups are those of the pure oxides. The starting state was tested for a plateau by relaxing its atoms further, towards 0.001 eV/Å, and then its cell if they moved, and any fall of over 0.5 meV per formula unit was kept. The reversed states and any minimum on a route weren't tested so. The cations are in one fixed quasi-random arrangement. Coordinations are Hoppe's effective ones, with their weighted bond lengths. The dopants' and vacancies' sites aren't searched again in the reversed state, so it can differ in energy. Uniform reversal is a climbing elastic band on which the rows of anions along c are held in step, as is the ions' net shift along a and b. The atoms are otherwise free. A barrier is its top over the starting state. That top wasn't tested for a second unstable direction, so a lower way may lie beside it. The polarisation is half the charge that a reversal moves along c, by Berry phases. Those phases, and the images' and the reversed state's energies, are at (¼, ¼, ¼). The steepest slope is the field along c at which the band's own path would run downhill throughout. Nothing is relaxed in a field, so it only estimates the intrinsic coercive field. Real films switch by nuclei and moving walls, at lower fields. The free path holds no atoms, and its barrier depends on the cell's size. It was searched with PET-MAD, on which its way between the saddles rests. The other methods have only the saddle that is highest in the main one.", "known_errors": ["The checks against measurements give mean differences, for r²SCAN+rVV10 unless another method is named. Our marks were set beforehand. A value's is in brackets, and changes between compositions or stresses have to be within 50% of their size, with 80% going the right way.", "The polarisation by the tetragonal route, against spontaneous ones inferred from Y-doped HfO2 films: 12% off on 3 values (mark 20%). This met our marks.", "That polarisation, against √3 times the remanent one of (111) HfO2 films with Ce, Y or Zr: 2.1 times as large on 5 values (mark 20%); the changes are 46% off; 2 of 2 go the right way. This missed our marks. A remanent value counts only the part of a film that is polar and switches.", "The steepest slope of a uniform reversal's energy against its polarisation, on the route where it's least, against the coercive fields along c of (111) HfO2 films with Ce, Y or Zr: 7.7 times as large on 5 values (mark 50%). This missed our marks. Films switch by nuclei and moving walls.", "Barriers have no measured values. Other dopants weren't checked, nor the effects of vacancies or strain.", "VASP's r²SCAN+rVV10 differs by 4% on 22 barriers (of 74 meV per formula unit on average).", "In undoped crystals, on 24 barriers (of 106 meV per formula unit on average), the differences from the RPA are 5% for r²SCAN+rVV10, 7% for r²SCAN, 5% for PBEsol, 9% for LDA and 12% for HSE06.", "The free path is searched twice, the second time harder, and the lower sound one is kept. ", "Our DFT code warns that the Berry phases' mesh is coarse, but 2×2×4 k-points changed 15 polarisations by 0.3% at most.", "Another quasi-random arrangement of the dopants changed 48 uniform barriers by 11% on average, and 37 meV per formula unit at most."], "doubts": ["Some of these results are doubtful; see the notes after them."], "starting_state": {"r²SCAN+rVV10": {"a_b_c_A": [5.297, 5.092, 5.103], "volume_per_cation_site_A3": 34.41, "by_element": {"Y": {"coordination": 6.8, "bond_A": 2.286, "bader_charge_e": 2.25}, "Hf": {"coordination": 6.6, "bond_A": 2.139, "bader_charge_e": 2.72}, "Zr": {"coordination": 6.6, "bond_A": 2.147, "bader_charge_e": 2.68}, "O": {"coordination": 3.4, "bond_A": 2.146, "bader_charge_e": -1.36}, "Cl": {"coordination": 3.1, "bond_A": 2.499, "bader_charge_e": -0.69}}, "mean_anion_shifts_from_fluorite_A": {"tetragonal_along_a": 0.36, "polar_along_c": 0.301, "antipolar_along_c": 0.306}}, "gap_eV": {"r²SCAN+rVV10": 4.43, "HSE06": 5.53}}, "uniform_reversal": {"by the tetragonal structure": {"motion": "The threefold oxygens go back through their fluorite sites, and the same layers end polar.", "barrier_meV_per_formula_unit": {"r²SCAN+rVV10": 91.5, "r²SCAN": 82.1, "PBEsol": 83.4, "LDA": 87.6, "HSE06": 79.0}, "HSE06_along_the_band": {"about": "The r²SCAN+rVV10 top is image 8, where the start is 0. HSE06 was run on each inner image whose r²SCAN+rVV10 energy over the start is positive and exceeds 80% of HSE06's at that top, and its highest counts as its top. Its own path wasn't relaxed.", "energy_by_image_meV_per_formula_unit": {"5": 61.4, "6": 73.0, "7": 79.0, "8": 79.0, "9": 78.0, "10": 77.6, "11": 76.8, "12": 76.5, "13": 76.3, "14": 68.9, "15": 66.3, "16": 59.5}}, "polarisation_uC_per_cm2": {"r²SCAN+rVV10": 52.6, "r²SCAN": 50.4, "PBEsol": 52.8, "LDA": 55.1}, "steepest_slope_as_a_field_there_and_back_MV_per_cm": {"r²SCAN+rVV10": [14.0, 15.6], "r²SCAN": [10.8], "PBEsol": [12.5, 15.1], "LDA": [15.3, 15.6]}, "reversed_state's_energy_meV_per_formula_unit": {"r²SCAN+rVV10": 1.3, "r²SCAN": 1.9, "PBEsol": 1.2, "LDA": 0.9}, "r²SCAN+rVV10": {"band": "It began as a straight one by the undistorted tetragonal structure, since a band by way of the relaxed tetragonal minimum was higher.", "anions'_mean_travel_against_the_cations_A": 0.609, "effective_charge_of_an_anion_over_that_travel_e": -1.85, "images": {"charge_switched_uC_per_cm2": [0.0, 6.1, 12.5, 19.2, 25.9, 32.6, 38.1, 48.6, 48.6, 52.3, 54.2, 55.8, 56.5, 56.8, 60.6, 62.6, 75.6, 85.7, 93.0, 99.2, 105.2], "energy_meV_per_formula_unit": [0.0, 6.3, 21.9, 41.9, 61.1, 75.9, 86.2, 91.6, 91.7, 90.9, 90.6, 90.1, 89.8, 89.7, 83.5, 81.2, 72.6, 47.9, 23.3, 7.0, 1.3], "largest_force_left_eV_per_A": 0.08}}, "top": {"r²SCAN+rVV10": {"a_b_c_A": [5.318, 5.14, 5.12], "volume_per_cation_site_A3": 34.99, "by_element": {"Y": {"coordination": 7.2, "bond_A": 2.308, "bader_charge_e": 2.27}, "Hf": {"coordination": 6.1, "bond_A": 2.122, "bader_charge_e": 2.72}, "Zr": {"coordination": 6.0, "bond_A": 2.129, "bader_charge_e": 2.67}, "O": {"coordination": 3.1, "bond_A": 2.133, "bader_charge_e": -1.36}, "Cl": {"coordination": 3.7, "bond_A": 2.539, "bader_charge_e": -0.7}}, "mean_anion_shifts_from_fluorite_A": {"tetragonal_along_a": 0.319, "polar_along_c": 0.02, "antipolar_along_c": 0.048}}, "gap_eV": {"r²SCAN+rVV10": 4.33, "HSE06": 5.43}}}, "with the layers changing roles": {"motion": "The spacer layers turn polar as the polar ones turn into spacers. Halfway is the Pbcn structure, or the tetragonal one where the antipolar shift vanishes.", "barrier_meV_per_formula_unit": {"r²SCAN+rVV10": 82.6, "r²SCAN": 56.8, "PBEsol": 79.9}, "HSE06_along_the_band": {"about": "The r²SCAN+rVV10 top is image 9, where the start is 0. HSE06 was run on each inner image whose r²SCAN+rVV10 energy over the start is positive and exceeds 80% of HSE06's at that top, and its highest counts as its top. Its own path wasn't relaxed.", "energy_by_image_meV_per_formula_unit": {"2": 18.3, "3": 30.2, "4": 32.7, "5": 24.7, "6": 16.4, "7": 18.3, "8": 27.9, "9": 38.6, "10": 46.6, "11": 48.9, "the band's end": 52.5}}, "polarisation_uC_per_cm2": {"r²SCAN+rVV10": 45.7, "r²SCAN": 40.8, "PBEsol": 46.0, "LDA": 50.6}, "steepest_slope_as_a_field_there_and_back_MV_per_cm": {"r²SCAN+rVV10": [12.1, 4.5], "r²SCAN": [9.0, 5.9], "PBEsol": [11.6, 4.8]}, "reversed_state's_energy_meV_per_formula_unit": {"r²SCAN+rVV10": 66.0, "r²SCAN": 55.2, "PBEsol": 61.4, "LDA": 70.2}, "no_field": "In LDA the band takes another way, or is too irregular for one.", "antipolar_shift_near_halfway_A": {"r²SCAN+rVV10": 0.35, "r²SCAN": 0.36, "PBEsol": 0.35, "LDA": 0.1}, "r²SCAN+rVV10": {"anions'_mean_travel_against_the_cations_A": 0.52, "effective_charge_of_an_anion_over_that_travel_e": -1.89, "images": {"charge_switched_uC_per_cm2": [0.0, 8.8, 29.9, 40.1, 47.8, 51.0, 54.9, 58.3, 63.8, 72.4, 81.9, 91.4], "energy_meV_per_formula_unit": [0.0, 11.2, 36.4, 60.5, 75.9, 79.3, 78.1, 78.6, 81.2, 82.8, 79.9, 71.4, 66.0], "largest_force_left_eV_per_A": 0.04}}, "top": {"r²SCAN+rVV10": {"a_b_c_A": [5.564, 5.075, 5.179], "volume_per_cation_site_A3": 36.56, "by_element": {"Y": {"coordination": 6.1, "bond_A": 2.261, "bader_charge_e": 2.27}, "Hf": {"coordination": 5.7, "bond_A": 2.092, "bader_charge_e": 2.72}, "Zr": {"coordination": 5.6, "bond_A": 2.097, "bader_charge_e": 2.68}, "O": {"coordination": 2.9, "bond_A": 2.102, "bader_charge_e": -1.36}, "Cl": {"coordination": 3.4, "bond_A": 2.569, "bader_charge_e": -0.71}}, "mean_anion_shifts_from_fluorite_A": {"tetragonal_along_a": 0.474, "polar_along_c": -0.066, "antipolar_along_c": 0.301}}, "gap_eV": {"r²SCAN+rVV10": 4.51, "HSE06": 5.63}}}, "across the cation planes": {"motion": "The threefold oxygens go on through a plane of cations, by the Pbcm structure. That moves charge the opposite way to the other two routes.", "barrier_meV_per_formula_unit": {"r²SCAN+rVV10": 126.6, "r²SCAN": 136.5, "PBEsol": 129.0, "LDA": 127.2, "HSE06": 154.1}, "polarisation_uC_per_cm2": {"r²SCAN+rVV10": 63.1, "r²SCAN": 64.7, "PBEsol": 63.2, "LDA": 62.8}, "steepest_slope_as_a_field_there_and_back_MV_per_cm": {"r²SCAN+rVV10": [14.3, 14.4], "r²SCAN": [14.9, 15.1], "PBEsol": [14.8, 15.1], "LDA": [15.1, 15.4]}, "reversed_state's_energy_meV_per_formula_unit": {"r²SCAN+rVV10": 3.6, "r²SCAN": 3.8, "PBEsol": 3.5, "LDA": 3.0}, "r²SCAN+rVV10": {"anions'_mean_travel_against_the_cations_A": 0.674, "effective_charge_of_an_anion_over_that_travel_e": -2.01, "images": {"charge_switched_uC_per_cm2": [0.0, 8.3, 19.3, 32.8, 48.0, 64.4, 80.1, 94.4, 107.3, 118.0, 126.1], "energy_meV_per_formula_unit": [0.0, 9.0, 37.3, 78.0, 113.1, 126.7, 113.7, 79.5, 40.0, 12.5, 3.6], "largest_force_left_eV_per_A": 0.04}}, "top": {"r²SCAN+rVV10": {"a_b_c_A": [5.328, 5.029, 5.045], "volume_per_cation_site_A3": 33.8, "by_element": {"Y": {"coordination": 6.7, "bond_A": 2.292, "bader_charge_e": 2.25}, "Hf": {"coordination": 5.9, "bond_A": 2.11, "bader_charge_e": 2.7}, "Zr": {"coordination": 6.1, "bond_A": 2.138, "bader_charge_e": 2.67}, "O": {"coordination": 3.1, "bond_A": 2.118, "bader_charge_e": -1.35}, "Cl": {"coordination": 3.3, "bond_A": 2.545, "bader_charge_e": -0.7}}, "mean_anion_shifts_from_fluorite_A": {"tetragonal_along_a": 0.374, "polar_along_c": 0.638, "antipolar_along_c": 0.637}}, "gap_eV": {"r²SCAN+rVV10": 4.35, "HSE06": 5.39}}}}, "easiest_uniform_route": {"r²SCAN+rVV10": "with the layers changing roles", "r²SCAN": "with the layers changing roles", "PBEsol": "with the layers changing roles"}, "lowest_free_path_found": {"search": "PET-MAD relaxed 14 paths, towards 3 reversed states. The one that was kept, by its r²SCAN+rVV10 top, began as the route across the cation planes, taken by single rows of oxygen. It has 4 high summits in PET-MAD, of which r²SCAN+rVV10 refined 2.", "barrier_meV_per_formula_unit": {"r²SCAN+rVV10": 38.2, "r²SCAN": 42.6, "PBEsol": 39.3, "LDA": 38.3, "HSE06": 49.0}, "PET-MAD": {"deepest_well_on_the_way_under_both_polar_states_meV_per_formula_unit": 18}, "r²SCAN+rVV10": {"barrier_eV_per_cell": 1.22, "barrier_over_the_lowest_uniform_one": 0.46, "rows_of_oxygen_at_the_top": {"under a fifth of the way": 0, "on their way": 3, "over four fifths of the way": 5}}, "top": {"r²SCAN+rVV10": {"a_b_c_A": [5.295, 5.064, 5.095], "volume_per_cation_site_A3": 34.15, "by_element": {"Y": {"coordination": 6.8, "bond_A": 2.288, "bader_charge_e": 2.25}, "Hf": {"coordination": 6.5, "bond_A": 2.13, "bader_charge_e": 2.71}, "Zr": {"coordination": 6.5, "bond_A": 2.147, "bader_charge_e": 2.67}, "O": {"coordination": 3.3, "bond_A": 2.14, "bader_charge_e": -1.35}, "Cl": {"coordination": 3.3, "bond_A": 2.542, "bader_charge_e": -0.7}}, "mean_anion_shifts_from_fluorite_A": {"tetragonal_along_a": 0.33, "polar_along_c": 0.837, "antipolar_along_c": 0.83}}, "gap_eV": {"r²SCAN+rVV10": 4.29, "HSE06": 5.38}}}, "changes": {"from": "Hf0.5Zr0.5O2, stress-free", "the barrier to uniform reversal by the tetragonal structure, in meV per formula unit": {"r²SCAN+rVV10": 29.3, "r²SCAN": 21.0, "PBEsol": 24.2, "LDA": 30.7, "HSE06": 19.6, "methods_agree_on_the_sign": "yes"}, "the barrier to uniform reversal with the layers changing roles, in meV per formula unit": {"methods_agree_on_the_sign": "yes among these, but there is no value in LDA"}, "the barrier to uniform reversal across the cation planes, in meV per formula unit": {"r²SCAN+rVV10": -21.6, "r²SCAN": -25.3, "PBEsol": -23.4, "LDA": -21.1, "HSE06": -27.4, "methods_agree_on_the_sign": "yes"}, "the barrier on the lowest free path found, in meV per formula unit": {"r²SCAN+rVV10": -18.6, "PBEsol": -17.0, "LDA": -17.6, "methods_agree_on_the_sign": "yes"}, "the polarisation that reverses by the tetragonal structure, in μC/cm²": {"r²SCAN+rVV10": -1.2, "r²SCAN": -1.6, "PBEsol": -1.7, "LDA": -1.6, "methods_agree_on_the_sign": "yes"}, "the polarisation that reverses across the cation planes, in μC/cm²": {"r²SCAN+rVV10": -4.2, "r²SCAN": -3.8, "PBEsol": -3.8, "LDA": -3.9, "methods_agree_on_the_sign": "yes"}}, "r²SCAN+rVV10_structure_at_the_top_with_the_layers_changing_roles": {"cell_A": [[11.127, 0.0, 0.0], [0.0, 10.15, 0.0], [0.0, 0.0, 10.358]], "fractional_positions": {"Y": "0.0026 0.0118 0.0089; 0.2331 0.5009 0.2740", "Hf": "0.0000 0.9995 0.5441; 0.9745 0.2626 0.7726; 0.0265 0.5089 0.5168; 0.9699 0.7576 0.2680; 0.2703 0.2485 0.5183; 0.3227 0.7286 0.5406; 0.4754 0.2508 0.2723; 0.4773 0.2399 0.7663; 0.5219 0.4859 0.0329; 0.5294 0.4886 0.5216; 0.4983 0.7318 0.2709; 0.7323 0.9905 0.7835; 0.7756 0.2560 0.0284; 0.7630 0.2562 0.5356; 0.7654 0.7463 0.0256", "Zr": "0.9665 0.2720 0.2821; 0.0231 0.5006 0.0272; 0.9745 0.7536 0.7778; 0.1824 0.0430 0.2632; 0.2236 0.0015 0.7664; 0.2830 0.2600 0.0133; 0.2271 0.4922 0.7645; 0.2570 0.7350 0.9914; 0.5223 0.9988 0.0260; 0.5344 0.9936 0.5225; 0.4960 0.7588 0.7933; 0.7336 0.0090 0.2694; 0.7353 0.4955 0.2855; 0.7243 0.4965 0.7789; 0.7714 0.7567 0.5252", "O": "0.1643 0.1336 0.1007; 0.0533 0.1147 0.3752; 0.1709 0.1039 0.6021; 0.0804 0.1218 0.8433; 0.0820 0.3790 0.1678; 0.1487 0.3673 0.4252; 0.0786 0.3905 0.6731; 0.1667 0.3841 0.9189; 0.1664 0.6180 0.1093; 0.0665 0.6113 0.3566; 0.1870 0.6055 0.6013; 0.0871 0.6213 0.8669; 0.0702 0.8986 0.1806; 0.0782 0.8861 0.6817; 0.1571 0.8808 0.9157; 0.4250 0.1407 0.1121; 0.3154 0.1466 0.3536; 0.4228 0.1322 0.6074; 0.3314 0.1349 0.8618; 0.3549 0.3740 0.1578; 0.4122 0.3649 0.4250; 0.3320 0.3577 0.6732; 0.4224 0.3661 0.9131; 0.4234 0.6347 0.1152; 0.3580 0.6286 0.3772; 0.4465 0.6259 0.6341; 0.3329 0.6319 0.8521; 0.4419 0.8493 0.4328; 0.3477 0.8659 0.6846; 0.4116 0.8620 0.9347; 0.6726 0.1073 0.1048; 0.5709 0.1054 0.3591; 0.6770 0.1051 0.6217; 0.5766 0.0976 0.8573; 0.5955 0.3686 0.1742; 0.6567 0.3714 0.4204; 0.5887 0.3650 0.6656; 0.6635 0.3736 0.9249; 0.6665 0.6103 0.1270; 0.5920 0.6057 0.3747; 0.6832 0.5991 0.6119; 0.5782 0.6025 0.8758; 0.5875 0.8768 0.1704; 0.6759 0.8868 0.4174; 0.6049 0.8642 0.6657; 0.6488 0.8613 0.9128; 0.9075 0.1495 0.1351; 0.8141 0.1567 0.3709; 0.9185 0.1565 0.6123; 0.8305 0.1379 0.8717; 0.8407 0.3876 0.1650; 0.8950 0.3966 0.4205; 0.8319 0.3731 0.6775; 0.9145 0.3719 0.9238; 0.9202 0.6486 0.1050; 0.8237 0.6532 0.3600; 0.9301 0.6502 0.6124; 0.8261 0.6360 0.8646; 0.8278 0.8686 0.1684; 0.9138 0.8788 0.4188; 0.8465 0.8912 0.6587; 0.8834 0.8737 0.9066", "Cl": "0.1673 0.8591 0.4305; 0.3290 0.8785 0.1849"}}, "notes_on_the_results": {"doubts": ["In r²SCAN+rVV10 and LDA the band by the tetragonal structure turns sharply at its highest image, which thus wasn't climbing when the band ended. So that barrier is only that image's height, and may be no saddle's.", "On the route with the layers changing roles none of HSE06's inner points lies above the end, so it's given no barrier.", "In LDA the band with the layers changing roles settled on another way than in r²SCAN+rVV10, so its top (82.1 meV per formula unit) isn't counted as this route's barrier."]}, "run_times": ["tighter r²SCAN+rVV10 relaxations of the phases in our DFT code, 15 runs (96 atoms): 56 to 130 s each on 8 vCPUs (AMD EPYC 9755).", "one route's r²SCAN+rVV10 relaxations and elastic bands in our DFT code, with starts and steps from PET-MAD, 4 runs (96 atoms): 897 to 2,470 s each on 8 vCPUs (AMD EPYC 9755).", "a search for paths with PET-MAD, and its r²SCAN+rVV10 saddles in our DFT code, 2 runs (96 atoms): 1,751 to 2,625 s each on 16 vCPUs (AMD EPYC 9755).", "r²SCAN+rVV10 single points in our DFT code, with a search for lower electronic states and Bader charges (96 atoms): 3,883 s on 8 vCPUs (Intel Xeon).", "the phases, bands and saddle relaxed again in r²SCAN, in our DFT code, with steps from PET-MAD (96 atoms): 2,183 s on 8 vCPUs (AMD EPYC).", "tighter r²SCAN relaxations of the phases in our DFT code (96 atoms): 337 s on 8 vCPUs (AMD EPYC 9755).", "r²SCAN single points in our DFT code, with a search for lower electronic states (96 atoms): 1,074 s on 8 vCPUs (AMD EPYC 9755).", "the phases, bands and saddle relaxed again in PBEsol, in our DFT code, with steps from PET-MAD (96 atoms): 1,677 s on 8 vCPUs (AMD EPYC).", "tighter PBEsol relaxations of the phases in our DFT code (96 atoms): 279 s on 8 vCPUs (AMD EPYC 9755).", "PBEsol single points in our DFT code, with a search for lower electronic states (96 atoms): 307 s on 8 vCPUs (AMD EPYC 9755).", "the phases, bands and saddle relaxed again in LDA, in our DFT code, with steps from PET-MAD (96 atoms): 2,358 s on 8 vCPUs (AMD EPYC).", "tighter LDA relaxations of the phases in our DFT code (96 atoms): 256 s on 8 vCPUs (AMD EPYC 9755).", "LDA single points in our DFT code, with a search for lower electronic states (96 atoms): 280 s on 8 vCPUs (AMD EPYC 9755).", "HSE06 single points in our DFT code, with a search for lower electronic states, 4 runs (96 atoms): 16 to 112 s each on one H100.", "r²SCAN+rVV10 single points in our DFT code, with a search for lower electronic states and Berry phases (96 atoms): 5,050 s on 8 vCPUs (Intel Xeon).", "r²SCAN single points in our DFT code, with a search for lower electronic states and Berry phases (96 atoms): 4,374 s on 8 vCPUs (AMD EPYC 9755).", "PBEsol single points in our DFT code, with a search for lower electronic states and Berry phases (96 atoms): 925 s on 8 vCPUs (AMD EPYC 9755).", "LDA single points in our DFT code, with a search for lower electronic states and Berry phases (96 atoms): 808 s on 8 vCPUs (AMD EPYC 9755).", "r²SCAN+rVV10 single points in our DFT code, with a search for lower electronic states, 2 runs (96 atoms): 303 to 331 s each on 8 vCPUs (AMD EPYC 9755)."]}